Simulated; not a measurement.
{"subject": "Segregation of Si in place of Al to the Σ5 (310)[001] symmetric tilt boundary of IrAl (CsCl type)", "series": ["Guests in place of Al at the Σ5 (310)[001] symmetric tilt boundary of IrAl (CsCl type), in which the guest changes", "Si in place of Al at the grain boundaries of IrAl (CsCl type), in which the boundary changes"], "method": "Plane-wave PAW r²SCAN, at a cutoff of 570 eV, with no spin–orbit coupling, zero-point energy or entropy. The periodic cell has 156 sites and one guest for every 0.85 nm² of the boundary, 9.0 Å from its images. Its size is fixed, and its second boundary, whose atoms are held, is 12.8 Å away. The learned potential PET-MAD proposed forms at the boundary from 33 starts. r²SCAN relaxed 4 of those forms, mostly the likeliest to be lowest. The perfect crystal, in a cell of 128 sites, was searched likewise. Throughout, the perfect crystal included, the guest replaces one Al atom. It may prefer another sort of site, which isn't compared here. A guest beside a vacancy wasn't tried, and a large one may lie lower there. Relaxations ran to 0.015 eV/Å, looser than the program's default, on 4 k-points with a Gaussian smearing of 0.25 eV. Each energy is a single point on 26 k-points, at a smearing of 0.15 eV, with a search for lower electronic states, extrapolated to no smearing. In those the program solves a few k-points and interpolates to the rest, which isn't its default, and the search's trials take a coarser mesh. The other cells' meshes are about as dense. The other methods are such single points on r²SCAN's lowest structures, scaled to their own volume of IrAl: PBEsol (330 eV, lengths × 0.9984) and RPBE (330 eV, lengths × 1.0128). Neighbours are an element's atoms up to 1.25 times as far as its nearest. A Bader charge is left out where the program warned that the basins are ill-defined. A segregation energy is a form's energy less that of the guest's lowest form in the perfect crystal, so a negative one means that the boundary binds it. Whether the guest would dissolve or precipitate isn't tested.", "known_errors": "In our tests on 6 cases in conducting compounds, twice the area moved the lowest segregation energy by 0.03 eV on average (3% of the mean size, and at most 0.05 eV), and the change in the work of separation by 0.02 eV on average (2% of the mean size, and at most 0.03 eV). Harder searches on other potentials found a form over 0.05 eV lower, in the bulk or at the boundary, in 1 of 20 random cases, and on the faces in 1 of 20. The wider cells were of NiAl, RuAl and TiN, the searches were in those, ZrN and TaN, and neither had a silicide or an antisite. Perfect IrAl is barely stable against vacancies, and in r²SCAN slightly unstable. ", "lab_check": "Too few measurements could be compared to pass or fail our segregation energies in conducting compounds. Against the only one, a loosely measured free energy in NiAl, r²SCAN bound the guest too strongly, by 438% of the measured size.", "clean_boundary": {"method": "r²SCAN", "crystal": "CsCl type", "sigma": 5, "disorientation_deg": 36.87, "energy_J_m2": 1.369, "excess_volume_A": 0.5, "work_of_separation_J_m2": 3.67, "roomiest_hole_radius_A": 2.25, "roomiest_hole_radius_in_the_bulk_A": 1.67, "repeat_in_coincidence_cells": 1, "found_by": "A search of 1,011 trials on interatomic potentials, ranked by the learned PET-MAD, varied the grains' slide, the boundary's number of atoms and its repeat, at the crystal's composition. r²SCAN relaxed the lowest candidates, and this is the lowest of those that ended soundly, or the simplest that ties with it."}, "in_the_perfect_crystal": [{"form": "in place of Al", "r²SCAN": {"site_without_the_guest": {"neighbours": "8 Ir at a mean 2.59 Å and 6 Al at a mean 2.99 Å", "Voronoi_volume_A3": 13.4}, "guest_to_neighbours_A": {"Ir": [2.55, 2.55, 2.55, 2.55, 2.55, 2.55, 2.55, 2.55], "Al": [3.02, 3.02, 3.02, 3.02, 3.02, 3.02]}, "guest_Voronoi_volume_A3": 13.0, "largest_move_of_the_host_A": 0.05, "guest_Bader_charge_e": 1.26}}], "at_the_boundary": [{"form": "in place of Al, 3.1 Å from the plane (the tightest site)", "such_places_per_nm2": 7.06, "r²SCAN": {"site_without_the_guest": {"neighbours": "8 Ir at a mean 2.58 Å and 6 Al at a mean 3.03 Å", "Voronoi_volume_A3": 13.4}, "guest_to_neighbours_A": {"Ir": [2.42, 2.42, 2.55, 2.55, 2.58, 2.58, 2.6, 2.6], "Al": [3.0, 3.02, 3.02, 3.03, 3.06, 3.27]}, "guest_Voronoi_volume_A3": 12.9, "largest_move_of_the_host_A": 0.07, "guest_Bader_charge_e": 1.38, "segregation_energy_eV": -0.8}}, {"form": "in place of Al, 1.3 Å from the plane", "such_places_per_nm2": 7.06, "r²SCAN": {"site_without_the_guest": {"neighbours": "6 Ir at a mean 2.57 Å and 6 Al at a mean 2.92 Å", "Voronoi_volume_A3": 14.5}, "guest_to_neighbours_A": {"Ir": [2.44, 2.44, 2.48, 2.48, 2.56, 2.57], "Al": [2.6, 2.88, 2.91, 3.03, 3.03, 3.23]}, "guest_Voronoi_volume_A3": 13.8, "largest_move_of_the_host_A": 0.1, "guest_Bader_charge_e": 0.98, "segregation_energy_eV": -0.78}}, {"form": "in place of Al, 2.0 Å from the plane", "such_places_per_nm2": 7.06, "r²SCAN": {"site_without_the_guest": {"neighbours": "8 Ir at a mean 2.65 Å and 5 Al at a mean 3.02 Å", "Voronoi_volume_A3": 14.6}, "guest_to_neighbours_A": {"Ir": [2.45, 2.45, 2.57, 2.58, 2.63, 2.63, 2.7, 2.7], "Al": [2.97, 3.03, 3.03, 3.03, 3.22]}, "guest_Voronoi_volume_A3": 13.8, "largest_move_of_the_host_A": 0.15, "segregation_energy_eV": -0.64}}, {"form": "in place of Al, on the plane (the roomiest site)", "such_places_per_nm2": 3.53, "r²SCAN": {"site_without_the_guest": {"neighbours": "8 Ir at a mean 2.72 Å and 6 Al at a mean 3.11 Å", "Voronoi_volume_A3": 15.9}, "guest_to_neighbours_A": {"Ir": [2.59, 2.59, 2.59, 2.6, 2.73, 2.74, 2.74, 2.75], "Al": [3.02, 3.02, 3.23, 3.23, 3.28, 3.29]}, "guest_Voronoi_volume_A3": 15.4, "largest_move_of_the_host_A": 0.06, "guest_Bader_charge_e": 0.8, "segregation_energy_eV": -0.3}}], "lowest_form": {"segregation_energy_eV": {"r²SCAN": -0.8, "PBEsol": -0.75, "RPBE": -0.72}, "agreement": "The methods agree on the sign. In r²SCAN, PBEsol and RPBE the boundary binds the guest. They span 0.08 eV, or 10% of the largest."}, "cohesion": {"method": "The cell is parted at the weakest cut that was found for the clean boundary (others may be as weak) by 13 Å of vacuum, with a dipole correction, and relaxed. The change in the work of separation is the guest's energy on the faces less that in its lowest form at the boundary (Rice and Wang's measure), so a positive one strengthens it and a negative one embrittles it. This is ideal brittle parting, with no plasticity, and it matters only as far as the guest gathers there. r²SCAN relaxed 5 of the potential's forms on the faces.", "lab_check": "Too few measurements could be compared to pass or fail our changes to cohesion in conducting compounds. r²SCAN had the right sign for 0 of 2 guests that mechanical tests find to strengthen NiAl's boundaries, or for 2 of 2 with the guest left where the cut finds it. No other compound was checked.", "with_the_guest_in_its_lowest_form_on_or_just_under_either_face": {"form": "1.0 Å beneath the outermost plane of a face that ends in Al, though open to the vacuum, with one Al site left empty 3.0 Å away", "r²SCAN": {"site_without_the_guest": {"neighbours": "4 Ir at a mean 2.50 Å and 3 Al at a mean 2.90 Å"}, "guest_off_that_site_A": 2.99, "guest_to_neighbours_A": {"Ir": [2.34, 2.34, 2.42, 2.43], "Al": [2.69, 3.05]}, "largest_move_of_the_host_A": 0.12, "guest_Bader_charge_e": 1.08, "change_in_work_function_eV": 0.06, "segregation_energy_eV": -1.58}, "change_in_work_of_separation_eV_per_guest": {"r²SCAN": -0.77, "PBEsol": -0.59, "RPBE": -0.71}, "at_this_coverage": {"r²SCAN": {"J_m2": -0.15, "percent_of_the_clean_work": -4.0}}, "agreement": "The methods agree on the sign. In r²SCAN, PBEsol and RPBE it lowers the work of separation of the boundary. They span 0.18 eV, or 23% of the largest."}, "with_the_guest_left_where_that_cut_finds_it": "That cut misses the guest, which stays 3.4 Å under a face."}, "structure": {"about": "The lowest form at the boundary, relaxed in r²SCAN, in Å, from the guest outwards. The boundary is normal to z.", "cell": [[8.981, 0.0, 0.0], [0.0, 9.467, 0.0], [0.0, 0.0, 25.613]], "atoms": "Si 0.00 0.00 0.00; Ir -1.46 -0.83 1.74; Ir 1.46 -0.83 1.74; Ir 1.47 0.92 -1.88; Ir -1.47 0.92 -1.88; Ir -1.48 -1.88 -0.96; Ir 1.48 -1.88 -0.96; Ir 1.48 1.92 0.96; Ir -1.48 1.92 0.96; Al 0.00 2.86 -0.93; Al 3.02 0.01 -0.01; Al -3.02 0.01 -0.01; Al 0.00 -0.99 -2.86; Al 0.00 -2.83 1.16; Al 0.00 1.00 3.11; Al 0.00 3.82 1.78; Al 3.00 2.83 -0.92; Al -3.00 2.83 -0.92; Al 0.00 -3.77 -1.90; Al -2.99 -0.98 -2.83; Al 2.99 -0.98 -2.83; Al 0.00 1.87 -3.81; Al -2.99 -2.79 1.14; Al 2.99 -2.79 1.14; Al -2.99 0.98 3.08; Al 2.99 0.98 3.08; Ir -1.50 -0.87 4.36; Ir 1.50 -0.87 4.36; Ir 1.50 -4.66 0.00; Ir -1.50 -4.66 0.00; Ir -4.49 -0.86 1.79; Ir -1.50 3.77 -2.82; Ir 1.50 3.77 -2.82; Ir 1.50 -0.04 -4.72; Ir -1.50 -0.04 -4.72; Ir 4.49 0.94 -1.92; Ir -4.49 -1.91 -0.97; Ir 4.49 1.93 1.00; Ir 1.50 -2.88 -3.82; Ir -1.50 -2.88 -3.82; Al -2.99 3.83 1.78; Al 2.99 3.83 1.78; Al -2.99 -3.77 -1.90; Al 2.99 -3.77 -1.90; Al 2.99 1.87 -3.81; Al -2.99 1.87 -3.81; Ir -1.50 -3.91 3.09; Ir 1.50 -3.91 3.09; Ir -1.50 1.92 5.17; Ir 1.50 1.92 5.17; Al 0.00 -2.80 5.03; Al 0.00 3.82 4.39; Al 0.00 -1.93 -5.73; Al 0.00 0.00 6.15; Ir -4.49 -0.86 4.38; Ir 4.49 -4.67 0.00; Al -2.99 -2.80 5.04; Al 3.00 -2.80 5.04; Ir 1.50 2.80 -5.67; Ir -1.50 2.80 -5.67; Ir -4.49 3.77 -2.82; Ir 4.49 -0.04 -4.73; Al -3.00 3.82 4.38; Al 3.00 3.82 4.38; Ir 4.49 -2.88 -3.82; Al 0.00 4.67 -4.74; Ir -4.49 -3.90 3.09; Al 0.00 0.89 -6.64; Al -2.99 -1.93 -5.73; Al 3.00 -1.93 -5.73; Al -2.99 0.00 6.16; Al 2.99 0.00 6.16; Ir -4.49 1.92 5.17; Al 3.00 4.67 -4.74; Al -3.00 4.67 -4.74; Al 2.99 0.89 -6.64; Al -2.99 0.89 -6.64; Ir -1.50 -1.91 7.12; Ir 1.50 -1.91 7.12; Al 0.00 2.82 7.08; Ir 4.49 2.80 -5.67; Ir 1.50 -3.89 -6.64; Ir -1.50 -3.89 -6.64; Ir -1.50 -1.03 -7.63; Ir 1.50 -1.03 -7.63; Ir -1.50 -4.68 6.17; Ir 1.50 -4.68 6.17; Al -2.99 2.82 7.08; Al 3.00 2.82 7.08; Ir -1.50 0.94 8.07; Ir 1.50 0.94 8.07; Al 0.00 3.69 -7.77; Ir -4.49 -1.91 7.13; Ir 1.50 1.76 -8.44; Ir -1.50 1.76 -8.44; Al 0.00 -3.78 8.07; Ir 4.49 -3.89 -6.64; Ir -4.49 -1.03 -7.63; Al 0.00 -2.93 -8.43; Ir -4.49 -4.68 6.17; Al 0.00 -0.98 8.99; Al 2.99 3.69 -7.77; Al -2.99 3.69 -7.77; Ir -4.49 0.94 8.07; Al -2.99 -3.78 8.07; Al 2.99 -3.78 8.07; Al 2.99 -2.93 -8.43; Al -2.99 -2.93 -8.43; Al -2.99 -0.98 9.00; Al 2.99 -0.98 9.00; Ir 4.49 1.76 -8.44; Al 0.00 -0.10 -9.73; Ir -1.50 3.77 8.98; Ir 1.50 3.77 8.98; Al 0.00 1.87 9.97; Al 2.99 -0.10 -9.73; Al -2.99 -0.10 -9.73; Ir 1.50 -2.88 9.98; Ir -1.50 -2.88 9.98; Al -2.99 1.87 9.97; Al 2.99 1.87 9.97; Ir -4.49 3.77 8.98; Ir 1.50 -4.67 -9.73; Ir -1.50 -4.67 -9.73; Ir 1.50 -0.04 10.89; Ir -1.50 -0.04 10.89; Ir 1.50 1.76 -11.02; Ir -1.50 1.76 -11.02; Ir -4.49 -2.88 9.98; Al 0.00 -2.93 -11.03; Ir 4.49 -4.67 -9.73; Ir 4.49 -0.04 10.89; Al 2.99 -2.93 -11.03; Al -2.99 -2.93 -11.03; Al 0.00 4.67 10.90; Ir -1.50 -1.03 -11.82; Ir 1.50 -1.03 -11.82; Ir 4.49 1.76 -11.02; Al 0.00 -1.93 11.89; Al 2.99 4.67 10.90; Al -2.99 4.67 10.90; Al 0.00 3.69 -11.68; Ir 1.50 2.80 11.84; Ir -1.50 2.80 11.84; Al 2.99 -1.93 11.89; Al -2.99 -1.93 11.89; Al 2.99 3.69 -11.68; Al -2.99 3.69 -11.68; Ir 4.49 -1.03 -11.82; Al 0.00 0.89 12.80; Ir 4.49 2.80 11.84; Al 2.99 0.89 12.80; Al -2.99 0.89 12.80; Ir 1.50 -3.89 12.80; Ir -1.50 -3.89 12.80; Ir 4.49 -3.89 12.80"}, "run_times": ["relaxations with the learned potential PET-MAD, which propose the guest's sites, 3 runs (128 to 156 atoms): 43 to 101 s each on 16 vCPUs (AMD EPYC).", "r²SCAN relaxation, 8 runs (128 to 156 atoms): 139 to 402 s each on 8 vCPUs (AMD EPYC, Intel Xeon).", "r²SCAN single point, with a search for lower electronic states, in the DFT code, 5 runs (128 to 156 atoms): 34 to 68 s each on one H200.", "r²SCAN single point, with a search for lower electronic states, in the DFT code, 5 runs (128 to 156 atoms): 413 to 1,127 s each on 16 vCPUs (AMD EPYC).", "PBEsol stresses of the perfect crystal, for its lattice, in the DFT code (2 atoms): 8 s on 16 vCPUs (AMD EPYC).", "PBEsol single point, with a search for lower electronic states, in the DFT code, 3 runs (128 to 156 atoms): 123 to 286 s each on 16 vCPUs (AMD EPYC).", "PBEsol single point, with a search for lower electronic states, in the DFT code, 2 runs (128 to 156 atoms): 16 to 28 s each on one H200.", "RPBE stresses of the perfect crystal, for its lattice, in the DFT code (2 atoms): 8 s on 16 vCPUs (AMD EPYC).", "RPBE single point, with a search for lower electronic states, in the DFT code, 3 runs (128 to 156 atoms): 101 to 312 s each on 16 vCPUs (AMD EPYC).", "RPBE single point, with a search for lower electronic states, in the DFT code, 3 runs (128 to 156 atoms): 24 to 29 s each on one H200.", "r²SCAN relaxation, 4 runs (156 atoms): 204 to 370 s each on 16 vCPUs (AMD EPYC).", "r²SCAN relaxation (156 atoms): 14 s on one H200.", "r²SCAN relaxation, 2 runs (156 atoms): 15 s each on one H100.", "r²SCAN single point, with a search for lower electronic states, in the DFT code (156 atoms): 79 s on one H100.", "PBEsol single point, with a search for lower electronic states, in the DFT code, 2 runs (156 atoms): 28 to 29 s each on one H100.", "RPBE single point, with a search for lower electronic states, in the DFT code (156 atoms): 25 s on one H100."]}